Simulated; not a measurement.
{"formula": "CaPdNpSe3", "space_group": "P2_1/m", "property": "electric field gradients and quadrupole couplings", "method": {"name": "r²SCAN", "program": "dft", "known_error": "In our tests on 74 crystals, none a known magnet or with a U, 83 quadrupole couplings lay typically 10% from the measured ones, but small ones can be far off, and in four salts with nearly degenerate d orbitals Fe's Mössbauer splittings were mostly 1.6 to 3 times too large."}, "notes": ["The gradients are for atoms at rest. Vzz is the tensor's principal value of largest size. A coupling is the size of eQVzz/h, for the isotope's tabulated quadrupole moment Q (Stone, IAEA, INDC(NDS)-0833, 2021). A site's number counts its element's sites in the structure's order.", "Spin–orbit coupling is left out, which can move the gradients at and beside Np. In our tests it moved some heavy elements' by next to nothing, and Bi's in Bi₂Se₃ by over half.", "The gradients are those of the magnetic state, whose order, uneven filling of the orbitals or slight distortion can give a site a gradient or an asymmetry that the structure's symmetry forbids. Where it makes a site's atoms differ, the largest is given. An NQR line leaves out the hyperfine field of that order, which would split it.", "The remaining notes are on the crystal's structure and ground state.", "A partly filled 5f shell has several states in r²SCAN, and a calculation can end in one that is up to 0.1 eV per atom above the lowest, with another gap and another ranking of the magnetic orders. In our tests, r²SCAN's volumes for metals with moments on uranium, plutonium or americium ran from 6% too small to 15% too large.", "The ground state's moments on neptunium are the spins alone, without the orbital moments that spin–orbit coupling brings. The real moments on neptunium, and their order, may be quite different, and in many such metals they vanish.", "DFT can miss strong correlation in the 5f bands of neptunium, so the real states at the Fermi level may be quite different.", "r²SCAN can give a metal moments that are too large, or that the real one lacks, and can choose the wrong order."], "caution": "Some of these results are doubtful; see the notes after them.", "values": {"sites": {"Ca": {"Vzz_1e21_V_per_m2": 0.96, "asymmetry": 0.36, "Vzz_axis": "at 75° to its shortest bond (to Se)", "isotope": "43Ca", "quadrupole_coupling_size_MHz": 0.947, "highest_NQR_line_MHz": 0.2}, "Pd": {"Vzz_1e21_V_per_m2": null}, "Np": {"Vzz_1e21_V_per_m2": null}, "Se1": {"Vzz_1e21_V_per_m2": 4.0, "asymmetry": 0.15}, "Se2": {"Vzz_1e21_V_per_m2": 1.0, "asymmetry": 0.35}, "Se3": {"Vzz_1e21_V_per_m2": -17.4, "asymmetry": 0.83}}}, "structure": {"cell": {"a": 8.361, "b": 4.075, "c": 9.096, "beta": 106.02}, "sites": [["Ca", "2e", 0.1945, 0.25, 0.222], ["Pd", "2e", 0.1034, 0.25, 0.5295], ["Np", "2e", 0.6905, 0.25, 0.183], ["Se", "2e", 0.0824, 0.25, 0.8593], ["Se", "2e", 0.5703, 0.25, 0.8464], ["Se", "2e", 0.7334, 0.25, 0.499]], "relaxed_in": "r²SCAN", "starting_structure": "a calculated one from the Alexandria database"}, "ground_state": {"method": "r²SCAN", "program": "dft", "energy_above_hull_meV_per_atom": 83, "magnetic_order": "ferromagnetic", "kind_of_order_is_decided_in_this_method": false}, "notes_on_the_results": {"notes": ["In 10²¹ V/m², Vzz comes out as −5.75 (asymmetry 0.43) at Pd. That isn't given as a value, since it's what is left of large parts that cancel, on which our codes have disagreed.", "In 10²¹ V/m², Vzz comes out as +9.91 (asymmetry 0.84) at Np. That isn't given as a value, since the f shell may be partly filled, and this calculation can't be relied on for which of its orbitals are filled.", "At Se1, Se2 and Se3, a coarser mesh of k-points may change the gradient by up to a quarter, or by 0.04 × 10²¹ V/m² where it is small.", "Where the asymmetry is near 1, Vzz's sign and axis say little.", "The remaining notes are on the crystal's structure and ground state.", "The magnetic order is undecided, since a further order might lie lower by a rougher run, and the search that included it couldn't be completed.", "Spin–orbit coupling takes the ground state's density of states at the Fermi level from 0.24 to 0.50 per eV per atom. So large a change may come from a sharp peak, and is then unreliable."]}, "run_times": {"this_property": ["r²SCAN single point with electric field gradients, 2 runs (12 atoms, spin-polarised): 1.7 min (660 k-points) and 2.1 min (288 k-points) on 16 vCPUs."]}}